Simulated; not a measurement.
{"formula": "DyPdGa2", "space_group": "Cmcm", "property": "electric field gradients and quadrupole couplings", "method": {"name": "r²SCAN", "program": "our DFT code", "known_error": "In our tests on 74 crystals, 83 quadrupole couplings of various elements lay typically 10% from the measured ones, and within 25% four times in five, though small ones can be far off."}, "notes": ["The gradients are for atoms at rest. Vzz is the tensor's principal value of largest size. A coupling is the size of eQVzz/h, for the isotope's tabulated quadrupole moment Q (Stone, IAEA, INDC(NDS)-0833, 2021).", "The gradient at Pd is what is left of large parts that cancel. In our repeats of gradients over 0.3 × 10²¹ V/m² that passed our other checks, our DFT code's and VASP's sizes differed by over a quarter at 3 of 36 sites of Pd and 12 of 55 of Pt.", "In our tests on five metals of lanthanides with 4f in the core, each relaxed in both codes, our DFT code's and VASP's gradients at atoms other than the lanthanide and Pt differed by up to a quarter, and small ones and their asymmetries by more.", "Any hyperfine field from the 4f moments of Dy is left out.", "The remaining notes are on the crystal's structure and ground state.", "Dy is calculated as trivalent, with its 4f electrons held in the core, so their moment and levels are left out. Its PAW file is pslibrary's, regenerated with an added f projector that was set by agreement with VASP."], "caution": "Some of these results are doubtful; see the notes after them.", "structure": {"cell": {"a": 4.407, "b": 10.066, "c": 6.561}, "sites": [["Dy", "4c", 0, 0.0895, 0.25], ["Pd", "4c", 0, 0.7996, 0.25], ["Ga", "8f", 0, 0.3731, 0.0545]], "relaxed_in": "r²SCAN", "starting_structure": "a calculated one from the Materials Project"}, "values": {"sites": {"Dy": {"Vzz_1e21_V_per_m2": null}, "Pd": {"Vzz_1e21_V_per_m2": -4.15, "asymmetry": 0.82, "isotope": "105Pd", "quadrupole_coupling_size_MHz": 66.2, "highest_NQR_line_MHz": 18.0}, "Ga": {"Vzz_1e21_V_per_m2": 3.82, "asymmetry": 0.26, "Vzz_axis": "at 81° to its shortest bond (to Ga)", "isotope": "69Ga", "quadrupole_coupling_size_MHz": 15.8, "highest_NQR_line_MHz": 7.98}}}, "ground_state": {"method": "r²SCAN", "program": "our DFT code", "energy_above_hull_meV_per_atom": 0, "magnetic_order_without_4f_moments": "none"}, "notes_on_the_results": {"notes": ["In 10²¹ V/m², Vzz comes out as +6.75 (asymmetry 0.84) at Dy. That isn't given as a value, since the 4f electrons are frozen as a round shell, which leaves out their own gradient.", "By Löwdin's projections, Ga's p orbital along the axis of Vzz holds 0.72 electrons, and the two across it 0.81 each on average. These counts move charge from anions to cations, so they compare only between sites with like neighbours, and to about 0.03 electron. In our tests an imbalance of under 0.2 electron followed the gradient poorly.", "At Pd, a coarser mesh of k-points may change the gradient by up to a quarter, or by 0.04 × 10²¹ V/m² where it is small.", "Where the asymmetry is near 1, Vzz's sign and axis say little."]}, "run_times": {"this_property": ["Our DFT code, r²SCAN single point with electric field gradients, 2 runs (8 atoms): 17 s (1,350 k-points) and 20 s (2,688 k-points) on 16 vCPUs (AMD EPYC).", "Our DFT code, r²SCAN single point (8 atoms, 600 k-points): 32 s on 4 vCPUs (AMD EPYC).", "Together these used 12 vCPU-minutes."]}}